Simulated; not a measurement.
{"formula": "ScB12", "space_group": "Fm-3m", "property": "phonon spectrum", "method": {"name": "harmonic phonons by finite displacements in r²SCAN", "program": "Our DFT code for the forces and phonopy 4.13 for the interpolation, with our own scripts for the force constants and sums", "known_error": "In our tests of r²SCAN, 11 of 136 crystals with a measured structure had an imaginary mode, and in 7 crystals whose lowest mode was at 20i to 73i cm⁻¹, VASP's lay within 9 cm⁻¹ of it."}, "notes": ["The electrons are smeared by 0.15 eV, which weakens any anomaly that comes from the Fermi surface.", "The zone's boundary is listed only where a wave doubles the cell.", "The k-points can move a metal's low modes far: in our tests a denser mesh raised one by half in one metal, and made a large imaginary one real in another.", "A negative frequency is an imaginary one.", "Wavevectors q are in the reciprocal axes of the conventional cell."], "caution": "Some of these results are doubtful; see the notes after them.", "values": {"has_imaginary_modes": null, "highest_frequency_cm-1": 1107, "optical_frequencies_at_gamma_cm-1": [-57, -57, -57, 236, 236, 236, 484, 484, 493, 493, 493, 529, 645, 645, 683, 683, 683, 704, 704, 704, 738, 738, 738, 816, 816, 816, 867, 867, 867, 1006, 1020, 1020, 1075, 1107, 1107, 1107], "frequencies_at_zone_boundary_cm-1": {"L": [108, 132, 132, 173, 173, 201, 336, 336, 406, 418, 418, 432, 432, 453, 498, 559, 559, 626, 664, 664, 687, 696, 714, 714, 757, 757, 840, 860, 860, 895, 901, 901, 1004, 1017, 1017, 1048, 1048, 1050, 1057], "X": [120, 169, 179, 179, 329, 329, 336, 336, 366, 370, 416, 416, 483, 505, 511, 539, 539, 560, 625, 633, 686, 686, 759, 759, 779, 802, 813, 845, 856, 856, 948, 948, 1012, 1014, 1020, 1050, 1050, 1052, 1065]}, "dispersion_cm-1": {"(ζ, 0, 0)": {"ζ = 0": [-57, -57, -57, 0, 0, 0, 236, 236, 236, 484, 484, 493, 493, 493, 529, 645, 645, 683, 683, 683, 704, 704, 704, 738, 738, 738, 816, 816, 816, 867, 867, 867, 1006, 1020, 1020, 1075, 1107, 1107, 1107], "ζ = 1/3*": [-69, 103, 103, 157, 169, 169, 231, 246, 246, 436, 475, 475, 495, 497, 537, 572, 623, 654, 654, 692, 692, 694, 740, 740, 748, 755, 813, 837, 837, 854, 883, 883, 1005, 1014, 1018, 1066, 1094, 1094, 1098], "ζ = 1/2": [-35, 147, 147, 166, 228, 228, 277, 277, 291, 410, 449, 452, 452, 515, 545, 560, 600, 622, 622, 683, 687, 687, 747, 747, 757, 791, 810, 841, 846, 846, 903, 903, 1006, 1011, 1016, 1058, 1080, 1080, 1088], "ζ = 1": [120, 169, 179, 179, 329, 329, 336, 336, 366, 370, 416, 416, 483, 505, 511, 539, 539, 560, 625, 633, 686, 686, 759, 759, 779, 802, 813, 845, 856, 856, 948, 948, 1012, 1014, 1020, 1050, 1050, 1052, 1065]}, "(ζ, ζ, 0)": {"ζ = 0": [-57, -57, -57, 0, 0, 0, 236, 236, 236, 484, 484, 493, 493, 493, 529, 645, 645, 683, 683, 683, 704, 704, 704, 738, 738, 738, 816, 816, 816, 867, 867, 867, 1006, 1020, 1020, 1075, 1107, 1107, 1107], "ζ = 1/2": [54, 125, 173, 184, 225, 244, 278, 305, 376, 380, 436, 447, 457, 458, 545, 559, 559, 614, 669, 669, 679, 685, 686, 729, 765, 783, 824, 842, 867, 879, 904, 917, 1007, 1012, 1019, 1049, 1052, 1067, 1068], "ζ = 1": [120, 169, 179, 179, 329, 329, 336, 336, 366, 370, 416, 416, 483, 505, 511, 539, 539, 560, 625, 633, 686, 686, 759, 759, 779, 802, 813, 845, 856, 856, 948, 948, 1012, 1014, 1020, 1050, 1050, 1052, 1065]}, "(ζ, ζ, ζ)": {"ζ = 0": [-57, -57, -57, 0, 0, 0, 236, 236, 236, 484, 484, 493, 493, 493, 529, 645, 645, 683, 683, 683, 704, 704, 704, 738, 738, 738, 816, 816, 816, 867, 867, 867, 1006, 1020, 1020, 1075, 1107, 1107, 1107], "ζ = 1/4*": [75, 75, 122, 159, 187, 187, 241, 241, 303, 430, 430, 470, 499, 525, 525, 555, 555, 684, 684, 687, 695, 696, 712, 712, 749, 749, 832, 846, 846, 875, 875, 879, 1004, 1013, 1013, 1059, 1086, 1086, 1087], "ζ = 1/2": [108, 132, 132, 173, 173, 201, 336, 336, 406, 418, 418, 432, 432, 453, 498, 559, 559, 626, 664, 664, 687, 696, 714, 714, 757, 757, 840, 860, 860, 895, 901, 901, 1004, 1017, 1017, 1048, 1048, 1050, 1057]}}, "density_of_states": {"bin_width_cm-1": 100, "percent_of_modes": [2, 9, 5, 8, 10, 9, 13, 8, 12, 4, 18, 0], "percent_imaginary": 0.2}, "mean_frequency_cm-1": null, "zero_point_energy_meV_per_atom": null, "vibrational_entropy_J_per_K_mol_atoms": null, "isochoric_heat_capacity_J_per_K_mol_atoms": null}, "structure": {"cell": {"a": 7.4}, "sites": [["Sc", "4a", 0, 0, 0], ["B", "48i", 0.5, 0.1693, 0.1693]], "relaxed_in": "r²SCAN", "starting_structure": "a measured one from the Crystallography Open Database"}, "ground_state": {"method": "r²SCAN", "program": "our DFT code", "energy_above_hull_meV_per_atom": 0, "magnetic_order": "none"}, "notes_on_the_results": {"notes": ["The force constants are from frozen waves at 6 distinct wavevectors, on a superlattice that is at least 14 Å across. The softest waves were calculated again with more k-points. One more wave was calculated, where the interpolation was imaginary.", "It isn't settled whether any mode is imaginary. The lowest calculated mode is 67i cm⁻¹ at q = (2/5, 0, 0). That mode's stiffness is within the calculation's noise of zero. The mode's curvature is −0.18 eV/Å², and the noise is put at 0.25, which makes every low frequency unsure, above all a light atom's. It has 100% of its kinetic energy on B, and moves the atoms mostly across the wavevector. B moves furthest.", "The sums over the modes don't count as values, since they need every mode to be real, which is in doubt. With every imaginary mode, which is 0.2% of all, taken as a real one of the same size, the sums over the zone give a mean frequency of 632 cm⁻¹, a zero-point energy of 117.5 meV per atom, and at 298 K an entropy of 9.7 and a heat capacity of 12.7 J/(K·mol of atoms). The lowest gap in the spectrum runs from 948 to 1004 cm⁻¹.", "The dispersion's lines are in the reciprocal axes of the conventional cell, and run from Γ up to the wave that doubles the primitive cell. A point with * is interpolated, which is least sure for the lowest branches, and can make a real mode imaginary. A mode with * that lies below the lowest calculated one may be the interpolation's own error. Here the interpolation may well make the lowest modes too soft."]}, "run_times": {"this_property": ["Our DFT code, r²SCAN single point, 2 runs (13 atoms): 6 s (8×8×8 k-mesh) and 10 s (12×12×12 k-mesh) on 4 vCPUs (AMD EPYC).", "Our DFT code, r²SCAN single point, 38 runs: from 14 s (13 atoms, 8×8×8 k-mesh) to 3.6 min (52 atoms, 432 k-points) on 16 vCPUs (AMD EPYC), summing to 33 min.", "phonopy, phonon spectrum and thermal properties from given force constants (13 atoms): 2 s on 4 vCPUs (AMD EPYC).", "phonopy, phonon density of states from given force constants (13 atoms): 2 s on 4 vCPUs (AMD EPYC).", "phonopy, phonon dispersion from given force constants (13 atoms): 2 s on 4 vCPUs (AMD EPYC).", "Together these used 8.8 vCPU-hours."]}}